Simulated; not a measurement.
{"formula": "La4Al5Br2", "space_group": "Cmmm", "property": "optical response and colour of a metal", "method": {"name": "r²SCAN", "program": "dft", "known_error": "In our tests on 21 metals, its reflectance near 633 nm missed the measured one by 4 percentage points in the median, but by 19 to 28 in copper, TiN and AuAl₂, and in an earlier test by 38 in VN."}, "notes": ["The spectrum is that of independent particles, without local fields or spin–orbit coupling. The free electrons' damping isn't calculated, but taken as 0.1 eV. The transitions between bands are smeared by 0.1 eV, and their lifetimes, which would smooth peaks and dips, are left out.", "A reflectance is a flat surface's at normal incidence, and the colour is that of its mirror reflection in daylight. They and ε are means over polarisations. The film is free-standing and has that mean ε, and the sunlight is AM1.5G. The sphere is far smaller than the wavelength, and a value for a range is a mean over photon energy.", "r²SCAN misplaces the f levels of La, so the transitions from or to them are unreliable.", "The lowest plasmon is taken as the first energy at which ε₁ rises through zero with an ε₂ under 2, or under 5 if that zero is sharp. The strongest peak of energy loss can lie far higher. Over 8 eV ε₁ often grazes zero, so the plasmon can be many eV wide, and another zero could have counted. Its energy hasn't been tested against measurement."], "structure": {"cell": {"a": 16.288, "b": 17.314, "c": 4.366}, "sites": [["La", "4g", 0.2343, 0, 0], ["La", "4i", 0, 0.1352, 0], ["La", "8q", 0.1419, 0.3183, 0.5], ["Al", "4h", 0.0793, 0, 0.5], ["Al", "8p", 0.2138, 0.1844, 0], ["Al", "8q", 0.1517, 0.1323, 0.5], ["Br", "4h", 0.3767, 0, 0.5], ["Br", "4i", 0, 0.3266, 0]], "relaxed_in": "r²SCAN", "starting_structure": "a measured one from the Crystallography Open Database"}, "values": {"unscreened_plasma_energy_of_free_electrons_eV": 1.82, "least_unscreened_plasma_energy_over_polarisations_eV": 1.48, "polarisation_of_plasmon_and_onset": "along c", "lowest_plasmon_eV": 11.63, "interband_onset_eV": null, "reflectance_percent": {"450 nm": 39, "550 nm": 46, "633 nm": 43, "650 nm": 44}, "permittivity_at_633_nm": {"ε1": 2.6, "ε2": 13}, "interband_ε2": {"0.5 eV": 33, "0.75 eV": 29, "1 eV": 22, "1.25 eV": 16, "1.5 eV": 16, "2 eV": 13, "3 eV": 8.3, "5 eV": 7.6}, "colour_CIELAB": {"L*": 73, "a*": -3, "b*": 6, "C*": 7}, "sunlight_absorbed_by_an_opaque_piece_percent": 53, "daylight_through_a_10_nm_film_percent": 35, "width_of_hyperbolic_range_eV": 0.0, "absorption_of_a_small_sphere_in_water_um2_per_um3": {"400 to 700 nm": 22, "700 to 1350 nm": 7.6}, "mean_interband_ε2_from_800_to_2500_nm": 23}, "ground_state": {"method": "r²SCAN", "program": "dft", "energy_above_hull_meV_per_atom": 0, "magnetic_order": "none"}, "notes_on_the_results": {"notes": ["The free electrons' plasma energy is 1.82 eV (1.5 along a, 1.7 along b and 2.2 along c). The plasmon is given for light polarised along c, where the crystal conducts best. That polarisation's ε₁ first rises through zero at 0.76 eV, but with an ε₂ of 25 that is too damped to count as a plasmon. The lowest zero that is sharp, or has little loss, is the plasmon at 11.63 eV.", "For light polarised along c, the ε₂ of the transitions between bands is already over 1 at 0.3 eV, the lowest energy that is looked at, so no onset is given. A clear window, in which it stays under 1 just above the plasmon, is looked for only where the plasmon lies under 5 eV.", "At 633 nm, depending on the polarisation, it reflects 41% along a, 45% along b and 45% along c, a contrast of 4 points.", "The absorption of a small sphere of it in water has no strong, clear peak between 0.5 and 5 eV, but rises to 58 μm² per μm³ by 5 eV. The sphere's plasmon needs ε₁ near −3.5 and a small ε₂.", "From 2.22 eV to 3.32 eV, ε₁ is negative for one polarisation and positive for another, and that is the widest of several such stretches. But to count as hyperbolic it has to be larger in size than ε₂ in both, and no such range is 0.05 eV wide. Within that stretch it comes nearest at 2.52 eV, where ε is 2.4 + 9.0i along a, −0.80 + 10i along b and −1.9 + 10i along c."]}, "run_times": {"this_property": ["r²SCAN single point with independent-particle optics (22 atoms, 108 k-points, 263 empty bands): 48 min on 16 vCPUs (AMD EPYC)."]}}